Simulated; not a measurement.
{"formula": "Sr2SnO2S2", "space_group": "C2/m", "property": "effective masses", "method": {"name": "r²SCAN without spin–orbit coupling or phonons, as the bare bands' conductivity masses, averaged over each edge's carriers at 300 K", "program": "The DFT code and BoltzTraP2 26.3.1", "known_error": "In our tests against HSE06 with spin–orbit coupling, r²SCAN's mean masses were 8% off for the electrons of 12 semiconductors and 13% off for the holes of nine, which were mostly too light."}, "notes": ["A carrier's mass is the harmonic mean over directions.", "The distance to the next band is the least at one k-point, among the states within 0.1 eV of the edge.", "Coordinates of k are in the reciprocal axes of the conventional cell.", "The remaining notes are on the crystal's structure and ground state.", "The gap in r²SCAN is typically 20 to 30% too narrow, by our tests."], "values": {"electron_mass_mₑ": 0.72, "electron_masses_by_direction_mₑ": {"along b": 0.43, "at 5° from the normal to the ab plane": 0.76, "at 5° from a": 1.8}, "electron_density_of_states_mass_mₑ": 0.75, "effective_density_of_conduction_states_at_300_K_per_cm3": 1.6e+19, "conduction_bottom_at": "Γ", "distance_to_the_next_conduction_band_eV": 1.76, "hole_mass_mₑ": 1.4, "hole_masses_by_direction_mₑ": {"at 2° from c": 0.57, "along b": 2.6, "at 2° from the normal to the bc plane": 13}, "hole_density_of_states_mass_mₑ": 3.8, "effective_density_of_valence_states_at_300_K_per_cm3": 1.8e+20, "valence_top_at": "near k = (0.1, 0.43, 0)", "distance_to_the_next_valence_band_eV": 0.42}, "structure": {"cell": {"a": 12.135, "b": 3.831, "c": 7.023, "beta": 121.19}, "sites": [["Sr", "4i", 0.1881, 0, 0.7279], ["Sn", "2a", 0, 0, 0], ["O", "4i", 0.1811, 0, 0.075], ["S", "4i", 0.4455, 0, 0.7004]], "relaxed_in": "r²SCAN", "starting_structure": "a calculated one from the Alexandria database"}, "ground_state": {"method": "r²SCAN", "program": "dft", "energy_above_hull_meV_per_atom": 65, "magnetic_order": "none"}, "run_times": {"this_property": ["r²SCAN single point with band energies, 2 runs (7 atoms, 72 k-points): 7 s (bands at 1 k-point) and 12 s (bands at 112 k-points) on 4 vCPUs (AMD EPYC).", "r²SCAN single point with band energies, 4 runs (7 atoms, 72 k-points): from 5 s to 9 s (both of those: bands at 320 k-points) on 16 vCPUs (AMD EPYC), summing to 30 s.", "BoltzTraP2, band interpolation and Boltzmann transport (7 atoms, 5 bands, 623 irreducible k-points): 9 s on 4 vCPUs (Intel Xeon).", "Together these used 9.9 vCPU-minutes."]}}